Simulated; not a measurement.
{"formula": "PuSe2IBr", "space_group": "P-1", "property": "relaxed structure and formation energy", "method": {"name": "r²SCAN+rVV10", "program": "dft", "known_error": "On compounds of Pa to Cm in our tests, with or without rVV10, it missed over 50 measured formation enthalpies by 0.07 to 0.08 eV per atom and 147 volumes by 2.2% on average."}, "notes": ["The values with spin–orbit coupling rest on a further run, with no atom moved and the spins started along c. All the others leave it out. With Pa to Cm we haven't tested the coupling's effect on the formation energy against measurement, and it can differ much between functionals and between programs.", "The hull is built from a list of measured and predicted phases of these elements, in the same method. Most of those were relaxed by a learned potential and then loosely by DFT, which in a few left the potential's cell as it was.", "In our tests the cohesive energies of Th to Cm missed by up to 1 eV per atom.", "The density takes Pu's mass number as 244.", "A label such as Se1 counts that element's sites, in the structure's order.", "Our list of phases has no other structure of this formula, so none was compared.", "A partly filled 5f shell has several states in r²SCAN, and a calculation can end in one that is up to 0.1 eV per atom above the lowest, with another gap and another ranking of the magnetic orders.", "The moments on plutonium are the spins alone, without the orbital moment, which opposes the spin and is usually as large or larger. The real moments on plutonium, and their order, may be quite different, or they may vanish. With five 5f electrons plutonium's real moment is about 1 μB at most, and with six it is zero, so a larger spin here doesn't mean a larger real moment.", "Plutonium has no stable isotope, so this crystal is radioactive.", "Its gap is called direct or indirect in the zone of the magnetic cell, which is twice as large as the crystal's primitive cell and folds its bands. r²SCAN puts the filled 5f levels of plutonium too high and the empty ones too low, so the real gap may be much wider than r²SCAN's, as it was by 1.5 to 2 eV in our tests of three dioxides.", "r²SCAN+rVV10 can choose the wrong magnetic order, or give one to a crystal that really has none."], "caution": "Some of these results are doubtful; see the notes after them.", "values": {"formation_energy_eV_per_atom": -1.203, "energy_above_hull_meV_per_atom": 28, "cohesive_energy_eV_per_atom": 3.61, "band_gap_eV": 0.51, "gap_is_direct": true, "least_direct_gap_eV": 0.51, "density_g_per_cm3": 6.17, "volume_Å3_per_atom": 32.74, "magnetic_order": "antiferromagnetic", "kind_of_order_is_decided_in_this_method": true, "net_moment_μB_per_formula_unit": 0.0, "formation_energy_with_spin_orbit_eV_per_atom": -1.201, "band_gap_with_spin_orbit_eV": 0.47, "dimensions_of_bonding": 2, "is_polar": false, "nearest_neighbours_Å": {"Se–Se": 2.31, "Pu–Br": 2.87, "Pu–I": 3.11}, "neighbours": {"Pu": "2 Br at 2.87 and 2.90 Å, 4 Se (1 at 2.90, 2 at 2.91 and 1 at 2.92 Å) and 2 I at 3.11 and 3.16 Å", "Se1": "1 Se at 2.31 Å and 2 Pu at 2.90 and 2.91 Å", "Se2": "1 Se at 2.31 Å and 2 Pu at 2.91 and 2.92 Å", "I": "2 Pu at 3.11 and 3.16 Å (99° apart)", "Br": "2 Pu at 2.87 and 2.90 Å (100° apart)"}, "shortest_distances_of_other_pairs_Å": {"Pu–Pu": 3.86}, "lowest_mixture_of_other_formulas": [{"formula": "PuBr3", "space_group": "C2/m", "share_of_atoms": 0.267, "formation_energy_eV_per_atom": -1.936, "structure_is_from": "the Materials Project"}, {"formula": "PuI3", "space_group": "Cmcm", "share_of_atoms": 0.267, "formation_energy_eV_per_atom": -1.414, "structure_is_from": "the Materials Project"}, {"formula": "Pu2Se5", "space_group": "P4_2/nmc", "share_of_atoms": 0.233, "formation_energy_eV_per_atom": -1.448, "structure_is_by_analogy": true}, {"formula": "Se", "share_of_atoms": 0.233}], "energy_above_that_mixture_meV_per_atom": 28}, "structure": {"cell": {"a": 7.494, "b": 7.39, "c": 7.447, "alpha": 71.06, "beta": 66.1, "gamma": 61.7}, "sites": [["Pu", "2i", 0.2077, 0.1366, 0.4994], ["Se", "2i", 0.396, 0.9471, 0.824], ["Se", "2i", 0.4507, 0.2453, 0.6393], ["I", "2i", 0.1968, 0.5683, 0.229], ["Br", "2i", 0.0356, 0.8245, 0.7361]], "relaxed_in": "r²SCAN+rVV10", "before_relaxation": {"source": "a calculated one from the Open Quantum Materials Database", "space_group": "P-1", "cell": {"a": 7.456, "b": 7.498, "c": 8.136, "alpha": 68.29, "beta": 68.25, "gamma": 61.37}, "sites": [["Pu", "2i", 0.1997, 0.1418, 0.4995], ["Se", "2i", 0.4196, 0.9416, 0.7968], ["Se", "2i", 0.4698, 0.241, 0.606], ["I", "2i", 0.1727, 0.5809, 0.2432], ["Br", "2i", 0.0314, 0.8306, 0.7324]]}}, "notes_on_the_results": {"notes": ["DFT reaches this structure both by itself and after a learned potential has taken the relaxation's first steps. No distortion of lower symmetry was looked for, except any that an order of spins or orbitals brings, so the crystal may be unstable against one.", "Through its 4 Se, 2 I and 2 Br, Pu shares a face with 1 Pu, and edges with 2 Pu.", "The strongest bonds, judged by their lengths, form layers, and the shortest contact between those is Se–Br at 3.72 Å.", "The formation energy is relative to distorted δ-Pu (not its usual form, antiferromagnetic in r²SCAN+rVV10, unlike the real metal), trigonal Se, solid I₂ and solid Br₂.", "Spin–orbit coupling changes the gap by at most a third, and on average narrows the direct gaps by under a third of the least one, so the bands are taken not to be inverted by it. Its band edges weren't searched for again with spin–orbit coupling, so its gap with that may be too wide."]}, "run_times": {"relaxation_and_ground_state": ["The learned potential PET-OMat, first guess at the structure, which DFT may not use (10 atoms): 8 s on 4 vCPUs (Intel Xeon).", "r²SCAN+rVV10 single point, 32 runs (spin-polarised): from 25 s (10 atoms, 48 k-points, light settings) to 7.2 min (20 atoms, 24 k-points, light settings) on 16 vCPUs, summing to 66 min.", "r²SCAN+rVV10 single point (10 atoms, 3×3×3 k-mesh, spin-polarised): 19 min on 4 vCPUs (Intel Xeon).", "r²SCAN+rVV10 relaxation, 7 runs (spin-polarised): from 1.8 min (10 atoms, 3×3×3 k-mesh, 2 steps) to 11 min (10 atoms, 3×3×3 k-mesh, 7 steps) on 16 vCPUs, summing to 35 min.", "r²SCAN+rVV10 relaxation, with its SCF unconverged (10 atoms, 3×3×3 k-mesh, spin-polarised): 60 s on 16 vCPUs (AMD EPYC).", "r²SCAN+rVV10 single point with band energies, 3 runs (20 atoms, spin-polarised): from 1.8 min (24 k-points, bands at 10 k-points) to 3.4 min (72 k-points, bands at 63 k-points) on 16 vCPUs, summing to 7.7 min.", "r²SCAN+rVV10+SOC single point with band energies, with its SCF unconverged (20 atoms, 24 k-points, bands at 10 k-points): 44 min on 16 vCPUs (Intel Xeon).", "r²SCAN+rVV10+SOC single point with band energies (20 atoms, 24 k-points, bands at 10 k-points): 33 min on 32 vCPUs (Intel Xeon).", "Together these used 60 vCPU-hours."]}}